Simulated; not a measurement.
{"subject": "Segregation of Rh in place of Al to the coincidence interface of RhAl(110) with O-terminated α-quartz SiO2(0001)", "series": ["Guests in place of Al at the coincidence interface of RhAl(110) with O-terminated α-quartz SiO2(0001), in which the guest changes", "Rh in place of Al at the interfaces of RhAl (CsCl type), in which the other material or the faces that meet changes"], "method": "Plane-wave PAW r²SCAN, at a cutoff of 540 eV, with no spin–orbit coupling, zero-point energy or entropy. The periodic cell has 224 sites and one guest for every 1.25 nm² of the interface, 8.4 Å from its images. Its size is fixed, and its second interface, whose atoms are held, is 12.4 Å away across the RhAl. The learned potential PET-MAD proposed forms at the interface from 87 starts. r²SCAN relaxed 8 of those forms, mostly the likeliest to be lowest. The perfect crystal, in a cell of 128 sites, was searched likewise. A guest beside a vacancy wasn't tried, and a large one may lie lower there. Nor was it tried on the sites of the SiO2 or inside that, where it may lie lower. Relaxations ran to 0.015 eV/Å, looser than the program's default, on 3 k-points with a Gaussian smearing of 0.25 eV. Each energy is a single point on 21 k-points, at a smearing of 0.15 eV, with a search for lower electronic states, extrapolated to no smearing. In those the program solves a few k-points and interpolates to the rest, which isn't its default, and the search's trials take a coarser mesh. The other cells' meshes are about as dense. The other methods are such single points on r²SCAN's lowest structures, scaled to their own volume of RhAl: PBEsol (510 eV, lengths × 0.9977) and RPBE (510 eV, lengths × 1.0142). Neighbours are an element's atoms up to 1.25 times as far as its nearest. A segregation energy is a form's energy less that of the guest's lowest form in the perfect crystal, so a negative one means that the interface binds it. Whether the guest would dissolve or precipitate isn't tested.", "known_errors": "In our tests on 6 cases at interfaces, twice the area moved the lowest segregation energy by 0.04 eV on average (8% of the mean size, and at most 0.11 eV), and the change in the work of separation by 0.07 eV on average (8% of the mean size, and at most 0.18 eV). Harder searches on other potentials found a form over 0.05 eV lower, in the bulk or at the interface, in none of 20 random cases, and on the faces in 4 of 20. None of those tests had a compound wire or SiO2. ", "lab_check": "Too few measurements could be compared to pass or fail our segregation energies at interfaces. Against the only one, a loosely measured enthalpy at Al's interface with Al₂O₃, r²SCAN bound the guest too weakly, by 57% of the measured size.", "clean_interface": {"method": "r²SCAN", "surface_cells_of_wire_and_partner": [10, 6], "angle_between_their_shortest_lattice_vectors_deg": 0.0, "wire_strain_percent": 0, "partner_principal_strains_percent": [0.9, -1.1], "wire_thickness_A": 12.4, "partner_thickness_A": 11.0, "wire_atoms_in_a_full_layer": 20, "wire_atoms_added_at_the_interface": 2, "wires_outer_layers": [{"atoms": 2, "spacing_from_the_partners_first_layer_A": 0.04}, {"atoms": 20, "spacing_from_the_partners_first_layer_A": 2.06}], "pairs_across_the_interface": {"Al-O": {"shortest_A": 1.72, "within_2.24_A": {"pairs_per_nm2": 12.8, "mean_A": 1.83}}, "Al-Si": {"shortest_A": 2.69, "within_2.78_A": {"pairs_per_nm2": 0.8, "mean_A": 2.69}}, "Rh-O": {"shortest_A": 2.26, "within_2.5_A": {"pairs_per_nm2": 2.4, "mean_A": 2.31}}, "Rh-Si": {"shortest_A": 3.27}}, "work_of_separation_J_m2": 5.13, "parted_face": "The faces keep the interface's own arrangement or number of atoms, so they aren't both perfect.", "work_of_adhesion_against_a_perfect_face_J_m2": 4.9, "work_of_parting_one_layer_within_the_wire_J_m2": 3.95, "bonds_that_the_partners_bare_face_formed_A": {"O-O": [1.37, 1.61, 1.61, 1.61, 1.62]}, "partner": "Every layer of it has distorted, by 0.22 to 1.19 Å.", "found_by": "learned potentials' searches over translations and the number of the wire's formula units, with the lowest forms relaxed in r²SCAN. The orientation and termination were chosen, and the interface was kept sharp.", "antisites": "The clean interface already has Rh on a site of the crystal's Al (1.0 Å from the plane). Sites here are named by their atoms in the clean cell. So a guest or vacancy in such an atom's place is really on the other sublattice, and its binding includes that antisite's removal, while the other element in its place restores the crystal's order."}, "in_the_perfect_crystal": [{"form": "in place of Al", "r²SCAN": {"site_without_the_guest": {"neighbours": "8 Rh at a mean 2.58 Å and 6 Al at a mean 2.98 Å", "Voronoi_volume_A3": 13.2}, "guest_to_neighbours_A": {"Rh": [2.65, 2.65, 2.65, 2.65, 2.65, 2.65, 2.65, 2.65], "Al": [2.91, 2.91, 2.91, 2.91, 2.91, 2.91]}, "guest_Voronoi_volume_A3": 13.8, "largest_move_of_the_host_A": 0.07, "guest_Bader_charge_e": -0.42, "guest_Hirshfeld_moment_muB": 0.0}, "PBEsol": {"guest_Hirshfeld_moment_muB": 0.0}, "RPBE": {"guest_Hirshfeld_moment_muB": 0.0}}], "at_the_interface": [{"form": "in place of Al, 1.0 Å from the plane", "such_places_per_nm2": 0.8, "r²SCAN": {"site_without_the_guest": {"neighbours": "1 O at a mean 1.86 Å", "Voronoi_volume_A3": 13.0}, "guest_to_neighbours_A": {"O": [2.04], "Rh": [2.6, 2.61, 2.62, 2.66, 2.67, 2.69, 2.78], "Al": [2.79, 3.03, 3.05, 3.05]}, "guest_Voronoi_volume_A3": 13.5, "largest_move_of_the_host_A": 0.16, "guest_Bader_charge_e": 0.06, "guest_Hirshfeld_moment_muB": 0.0, "segregation_energy_eV": 0.33}, "PBEsol": {"guest_Hirshfeld_moment_muB": 0.0}, "RPBE": {"guest_Hirshfeld_moment_muB": 0.0}}, {"form": "in place of Al, 0.8 Å from the plane", "such_places_per_nm2": 0.8, "r²SCAN": {"site_without_the_guest": {"neighbours": "1 O at a mean 1.89 Å and 6 Rh at a mean 2.68 Å", "Voronoi_volume_A3": 13.7}, "guest_to_neighbours_A": {"O": [2.11], "Rh": [2.58, 2.58, 2.71, 2.71, 2.77, 2.82], "Al": [2.8, 2.87, 2.97, 3.14, 3.17]}, "guest_Voronoi_volume_A3": 14.4, "largest_move_of_the_host_A": 0.16, "guest_Bader_charge_e": -0.01, "guest_Hirshfeld_moment_muB": 0.14, "segregation_energy_eV": 0.46}}, {"form": "in place of Al, 0.9 Å from the plane", "such_places_per_nm2": 0.8, "r²SCAN": {"site_without_the_guest": {"neighbours": "1 O at a mean 1.89 Å and 6 Rh at a mean 2.64 Å", "Voronoi_volume_A3": 13.4}, "guest_to_neighbours_A": {"O": [2.12], "Rh": [2.58, 2.59, 2.64, 2.64, 2.74, 2.76], "Al": [2.72, 2.88, 2.89, 3.11, 3.15]}, "guest_Voronoi_volume_A3": 14.1, "largest_move_of_the_host_A": 0.15, "guest_Bader_charge_e": -0.07, "guest_Hirshfeld_moment_muB": 0.29, "segregation_energy_eV": 0.48}}, {"form": "in place of Al, 3.3 Å from the plane", "such_places_per_nm2": 0.8, "r²SCAN": {"site_without_the_guest": {"neighbours": "8 Rh at a mean 2.55 Å and 6 Al at a mean 3.04 Å", "Voronoi_volume_A3": 13.0}, "guest_to_neighbours_A": {"Rh": [2.51, 2.52, 2.59, 2.64, 2.65, 2.66, 2.68, 2.68], "Al": [2.87, 2.94, 2.96, 2.98, 3.02, 3.25]}, "guest_Voronoi_volume_A3": 13.7, "largest_move_of_the_host_A": 0.2, "guest_Bader_charge_e": -0.2, "guest_Hirshfeld_moment_muB": 0.0, "segregation_energy_eV": 0.57}}, {"form": "in place of Al, 3.3 Å from the plane", "such_places_per_nm2": 0.8, "r²SCAN": {"site_without_the_guest": {"neighbours": "8 Rh at a mean 2.55 Å and 5 Al at a mean 3.00 Å", "Voronoi_volume_A3": 12.9}, "guest_to_neighbours_A": {"Rh": [2.5, 2.52, 2.63, 2.64, 2.66, 2.66, 2.69, 2.72, 2.76], "Al": [2.93, 2.93, 3.04, 3.06, 3.06]}, "guest_Voronoi_volume_A3": 13.7, "largest_move_of_the_host_A": 0.28, "guest_Bader_charge_e": -0.15, "guest_Hirshfeld_moment_muB": 0.2, "segregation_energy_eV": 0.58}}, {"form": "in place of Al, 0.9 Å from the plane (the roomiest site)", "such_places_per_nm2": 0.8, "r²SCAN": {"site_without_the_guest": {"neighbours": "1 O at a mean 1.80 Å", "Voronoi_volume_A3": 14.4}, "guest_to_neighbours_A": {"O": [2.05], "Rh": [2.55, 2.58, 2.68, 2.73, 2.76, 2.82], "Al": [2.79, 3.06, 3.12, 3.16]}, "guest_Voronoi_volume_A3": 16.0, "largest_move_of_the_host_A": 0.33, "guest_Bader_charge_e": 0.04, "guest_Hirshfeld_moment_muB": 0.0, "segregation_energy_eV": 0.67}}, {"form": "in place of Al, 0.9 Å from the plane, towards the SiO2 (the tightest site)", "such_places_per_nm2": 0.8, "r²SCAN": {"site_without_the_guest": {"neighbours": "4 O at a mean 1.86 Å", "Voronoi_volume_A3": 9.3}, "guest_to_neighbours_A": {"O": [1.97, 2.01, 2.09, 2.29], "Rh": [2.52, 2.67], "Al": [2.68, 2.81]}, "guest_Voronoi_volume_A3": 11.3, "largest_move_of_the_host_A": 0.44, "guest_Bader_charge_e": 0.69, "guest_Hirshfeld_moment_muB": 0.0, "segregation_energy_eV": 2.67}}], "lowest_form": {"segregation_energy_eV": {"r²SCAN": 0.33, "PBEsol": 0.42, "RPBE": 0.51}, "agreement": "The methods agree on the sign. In r²SCAN, PBEsol and RPBE the guest prefers the bulk. They span 0.18 eV, or 35% of the largest."}, "cohesion": {"method": "The cell is parted between its two materials by 13 Å of vacuum, with a dipole correction, and relaxed. The change in the work of separation is the guest's energy on the faces less that in its lowest form at the interface (Rice and Wang's measure), so a positive one strengthens it and a negative one embrittles it. This is ideal brittle parting, with no plasticity, and it matters only as far as the guest gathers there. r²SCAN relaxed 3 of the potential's forms on the faces. The two materials stay joined at the cell's second interface.", "lab_check": "This sort missed its lab check, of the sign of a guest's effect on adhesion. With the guest in the lowest form that counted on either face, r²SCAN (in some cases r²SCAN+rVV10) had the right sign in 12 of 13 cases where it lowers a measured adhesion, and in 6 of 11 where it raises one (3 of 11 before we found values on oxides' faces unsound, and stopped counting them). With the guest kept on the wire's face those were 9 of 13 and 9 of 11. Most of the measurements are loose, and a bare face can be far more reactive than a real one.", "doubts": ["The bare oxygen-rich face is far more reactive than a real one, and the lowest way of pairing its oxygens wasn't searched for.", "Some of these results are doubtful; see the notes after them."], "with_the_guest_on_the_face_of_the_wire": {"form": "in the outermost plane of the face of RhAl, with one Al site left empty 2.8 Å away", "r²SCAN": {"site_without_the_guest": {"neighbours": "2 Rh at a mean 2.37 Å and 2 Al at a mean 2.83 Å"}, "guest_off_that_site_A": 2.76, "guest_to_neighbours_A": {"Al": [2.34, 2.41, 2.44], "Rh": [2.77, 2.9]}, "largest_move_of_the_host_A": 0.25, "guest_Bader_charge_e": -1.4, "guest_Hirshfeld_moment_muB": 0.0, "change_in_work_function_eV": 0.21, "segregation_energy_eV": -1.82}, "PBEsol": {"guest_Hirshfeld_moment_muB": 0.0}, "RPBE": {"guest_Hirshfeld_moment_muB": 0.0}, "change_in_work_of_separation_eV_per_guest": {"r²SCAN": -2.15, "PBEsol": -1.9, "RPBE": -2.32}, "at_this_coverage": {"r²SCAN": {"J_m2": -0.27, "percent_of_the_clean_work": -5.4}}, "agreement": "The methods agree on the sign. In r²SCAN, PBEsol and RPBE it lowers the work of this parting, which may not be the easiest. They span 0.42 eV, or 18% of the largest."}, "with_the_guest_on_the_face_of_the_other_material": "No value is given. That parting may be the easier one.", "notes_on_the_results": {"doubts": ["In r²SCAN, PBEsol and RPBE, on the faces, the cell without the guest is magnetic, and the guest can change its moments.", "The clean RhAl parts more easily within itself, so this isn't where the joint would break, and its own atoms may also gain by staying on the other face.", "So its faces are metastable, and the value of a guest that disturbs them is unsure by up to about 2.0 eV."]}}, "structure": {"about": "The lowest form at the interface, relaxed in r²SCAN, in Å, from the guest outwards. The interface is normal to z.", "cell": [[0.0, 8.425, 0.0], [-14.893, 0.0, 0.0], [0.569, 0.2, 23.412]], "atoms": "Rh 0.00 0.00 0.00; O 0.03 0.14 2.04; Rh 1.30 2.23 -0.29; Rh 2.61 0.01 0.02; Rh 1.32 -2.24 -0.28; Rh 1.35 -0.04 -2.29; Rh -1.63 -2.12 -0.10; Rh -1.66 2.10 -0.28; Rh -1.71 -0.01 -2.20; Al 0.02 1.92 2.01; Al -3.01 0.02 0.29; Al -0.18 2.07 -2.23; Al -0.25 -2.08 -2.21; Si -0.45 -1.13 2.91; O -1.39 -2.14 2.16; Al 2.32 -2.21 1.94; O 1.53 2.12 2.81; O -3.46 0.17 2.00; O 1.08 -1.91 3.35; O -1.41 2.03 3.35; Al 2.79 2.09 -2.27; Al 2.84 -2.12 -2.21; Al -0.20 -4.18 0.24; Al -0.20 0.00 -4.28; O -0.55 3.76 2.02; Al -3.15 -2.09 -2.13; O -0.91 -0.39 4.29; Al -3.19 2.12 -2.22; Rh 4.20 2.10 -0.31; Rh 4.25 -2.20 -0.15; Rh 4.28 -0.02 -2.24; O -3.09 3.41 1.58; O 3.89 -1.68 2.39; Si -2.02 3.52 2.77; Rh 1.29 -4.20 -2.25; Rh 1.29 -2.12 -4.35; Rh 1.30 2.10 -4.36; Al 2.80 4.15 0.18; Rh -1.68 -4.19 -2.19; Si -1.30 1.11 4.75; Rh -4.63 2.07 -0.25; Rh -1.68 2.12 -4.31; Rh -1.69 -2.10 -4.32; Rh -4.66 0.01 -2.20; Al 2.80 -0.01 -4.33; Rh -4.70 -2.15 -0.24; Al -3.19 -4.13 0.03; O 2.67 -4.02 2.05; Si 2.45 3.33 3.27; Al -3.17 0.01 -4.27; Si -4.65 -0.67 2.68; O -4.07 -2.05 3.29; Al 5.67 -0.02 0.08; Si 1.28 -2.74 4.83; Si 5.04 -0.70 2.97; O 5.63 0.21 1.81; O -0.16 1.76 5.67; O -5.73 -0.94 1.47; Al -0.19 -4.21 -4.28; O 4.35 0.14 4.17; O 3.84 2.74 3.82; O -0.15 -2.77 5.51; O -2.75 1.13 5.40; Al -6.17 0.05 0.05; O 2.44 1.29 5.53; O 1.74 4.20 4.45; Rh 4.29 -4.21 -2.21; Si 3.90 1.50 4.88; Rh 4.29 -2.11 -4.32; O -2.70 4.23 4.04; Rh 4.28 2.10 -4.34; Al 5.76 -2.10 -2.17; Al 5.76 2.10 -2.22; Si -3.64 -2.94 4.55; Rh 1.29 0.01 -6.40; O 2.43 -2.04 5.71; Rh -1.68 0.00 -6.40; Al 2.78 -4.21 -4.28; O -2.72 -2.17 5.64; Rh -4.65 -4.18 -2.20; Rh -4.65 -2.10 -4.30; Rh -4.66 2.12 -4.31; O -5.44 0.04 3.90; Al -3.17 -4.20 -4.26; Al -0.18 -2.11 -6.44; Al -0.19 2.10 -6.46; Si 1.22 1.64 6.52; Al -6.14 2.12 -2.16; Al -6.16 -2.10 -2.20; Si -1.38 -2.36 6.49; Al 5.75 4.18 0.11; Al 5.77 -0.01 -4.27; O 6.32 3.23 1.53; Al 2.78 -2.12 -6.43; Al 2.79 2.09 -6.47; O -1.07 -0.96 7.23; O 6.24 -1.59 3.61; Al -6.11 4.20 0.11; Al -3.16 2.11 -6.42; Al -6.14 0.00 -4.25; Al -3.18 -2.11 -6.43; Rh 7.20 2.02 -0.24; Rh 7.22 -2.14 -0.26; Rh 7.26 0.02 -2.21; Si -3.86 1.75 6.40; O 1.10 0.46 7.61; Rh 4.28 -0.02 -6.40; O -6.31 -4.02 1.85; O -6.67 2.24 3.25; Si -6.21 1.32 4.49; Rh 1.30 -4.23 -6.41; Rh -1.68 -4.20 -6.38; O 4.87 -2.98 5.36; O -5.19 2.04 5.54; Rh -4.66 0.02 -6.37; Si 3.81 -2.49 6.47; O 4.95 1.88 6.03; O -5.00 -3.37 5.33; O 1.53 3.02 7.31; Al 5.77 -4.21 -4.26; Si 6.32 -2.81 4.66; Si 0.04 -0.52 8.33; O -3.33 3.14 7.00; O -1.48 -3.55 7.57; Al -0.18 0.00 -8.57; Al -6.14 -4.21 -4.26; O 4.34 -1.21 7.30; O -4.05 0.72 7.62; Rh 7.26 -4.22 -2.19; Rh 7.25 -2.10 -4.30; Si 7.48 3.55 2.64; Rh 7.26 2.11 -4.31; Rh 4.27 -4.22 -6.37; Rh 1.29 -2.10 -8.49; O 6.76 -4.16 3.90; Rh 1.31 2.07 -8.54; Al 5.77 2.09 -6.43; Al 5.77 -2.12 -6.43; Rh -1.68 -2.10 -8.49; Rh -1.68 2.10 -8.49; Rh -4.65 -4.22 -6.37; Al 2.79 -0.03 -8.51; O -5.53 -1.29 6.94; O 0.78 -1.86 8.80; O 3.54 -3.72 7.47; Al -3.20 -0.01 -8.51; Al -6.13 -2.11 -6.40; Al -6.15 2.10 -6.42; O 7.35 0.95 5.35; Si -6.02 -2.73 6.43; O -1.47 2.51 8.77; Si -2.39 3.69 8.19; Si 6.44 1.54 6.53; Si 2.64 3.66 8.30; Al -0.19 -4.23 -8.50; Si -4.79 -0.59 8.19; O -0.63 0.21 9.59; Rh 7.26 -0.01 -6.36; Rh 4.26 -2.16 -8.46; O 7.41 -2.51 5.81; O -3.75 -1.63 8.85; Rh 4.28 2.09 -8.52; Rh -4.66 -2.11 -8.46; Rh -4.64 2.10 -8.49; O 3.61 2.49 8.89; Al 2.78 -4.23 -8.53; Si 5.35 -0.59 8.40; O 6.36 0.45 7.72; Al -3.18 -4.21 -8.52; Al 5.77 -0.01 -8.48; Si -1.05 1.69 10.10; O 7.03 2.91 7.13; Al -6.15 -0.02 -8.47; Si 1.45 -2.59 10.08; O -6.11 -3.69 7.73; Rh 7.26 -4.22 -6.36; O 1.96 -4.03 9.55; O 4.51 0.15 9.57; Rh -1.75 -0.04 -10.46; Rh 1.40 -0.15 -10.53; Al -0.23 -2.03 -10.63; O -3.29 4.28 9.39; Si 3.89 1.51 10.14; Si -3.57 -2.70 10.05; Al -0.11 2.04 -10.82; O -5.83 -0.14 9.35; Al 5.77 -4.25 -8.45; O 2.64 -1.67 10.66; O 6.25 -1.76 9.06; O 0.14 2.42 10.89; O -6.12 2.46 9.07; Rh 4.28 -0.21 -10.43; Al -6.16 -4.22 -8.48; Rh -1.68 4.12 -10.43; Al 2.82 2.12 -10.79; Al -3.16 -2.12 -10.70; Rh 1.29 -4.28 -10.45; Al -3.24 2.15 -10.75; O -2.36 -2.23 11.00; Si -7.03 3.57 8.35; O -2.25 1.48 11.18; Rh -4.79 -0.19 -10.46; O 2.65 1.40 11.18; Rh -7.61 -2.13 -8.46; Rh -7.63 2.08 -8.46; O 0.45 -2.83 11.33; Si -6.13 1.25 10.14; Al 3.16 -2.25 -11.46; Rh 4.33 -4.29 -10.45; Al 5.82 -2.13 -10.53; Rh -4.73 -4.26 -10.46; Si 6.34 -2.91 10.17; O -4.90 -2.86 10.97; O 6.83 4.15 9.46; O 4.94 -3.04 10.97; O -5.00 1.54 11.27; Al -6.10 2.11 -10.63; O 4.90 2.19 11.27; Al 5.90 1.94 -11.24; Rh -7.65 -0.11 -10.43; Al -6.35 -2.21 -11.16; O 7.36 1.16 10.94; Rh 7.18 3.98 -10.43; O 7.39 -2.48 11.39"}, "run_times": ["relaxations with the learned potential PET-MAD, which propose the guest's sites, 3 runs (128 to 224 atoms): 80 to 789 s each on 16 vCPUs (AMD EPYC).", "r²SCAN relaxation, 2 runs (128 atoms): 124 to 132 s each on 8 vCPUs (AMD EPYC).", "r²SCAN single point, with a search for lower electronic states, in the DFT code, 12 runs (128 to 224 atoms): 39 to 127 s each on one H200.", "PBEsol stresses of the perfect crystal, for its lattice, in the DFT code (2 atoms): 10 s on 16 vCPUs (AMD EPYC).", "PBEsol single point, with a search for lower electronic states, in the DFT code, 5 runs (128 to 224 atoms): 20 to 78 s each on one H200.", "RPBE stresses of the perfect crystal, for its lattice, in the DFT code (2 atoms): 8 s on 16 vCPUs (AMD EPYC).", "RPBE single point, with a search for lower electronic states, in the DFT code, 5 runs (128 to 224 atoms): 22 to 73 s each on one H200.", "r²SCAN relaxation, 4 runs (224 atoms): 18 to 49 s each on one H200.", "r²SCAN relaxation, 10 runs (224 atoms): 178 to 998 s each on 16 vCPUs (AMD EPYC, Intel Xeon).", "r²SCAN relaxation, 3 runs (224 atoms): 27 to 49 s each on one H100.", "r²SCAN single point, with a search for lower electronic states, in the DFT code, 3 runs (224 atoms): 120 to 234 s each on one H100.", "PBEsol single point, with a search for lower electronic states, in the DFT code, 2 runs (224 atoms): 78 s each on one H100.", "RPBE single point, with a search for lower electronic states, in the DFT code, 2 runs (224 atoms): 75 to 79 s each on one H100."]}